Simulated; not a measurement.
{"formula": "CaGe2NbO7", "space_group": "C2", "property": "lattice thermal conductivity", "of": {"temperature_K": 300}, "method": {"name": "the phonons' Boltzmann equation with three-phonon, four-phonon and isotope scattering but none by spins, and wave-like tunnelling between branches, on forces from r²SCAN", "program": "The DFT code, phono3py 4.13 and FourPhonon 1.3, with our own scripts for the force constants", "known_error": "In our test of r²SCAN near 300 K on 7 crystals with such strongly damped phonons, it was typically a factor of 1.4 from the measured value, and mostly too low. None of those was a metal or a magnet, or held hydrogen."}, "notes": ["The crystal is taken as perfectly ordered, and any mixing of its elements on one kind of site, as in a solid solution, would usually lower the conductivity, and greatly if their masses differ widely.", "The conductivity is a mean over directions, for the perfect lattice as it is at 0 K, whether or not that survives to this temperature.", "The force constants were fitted to the forces in 142 randomly displaced supercells, with Born charges found by perturbation theory with PBEsol+U, on the crystal as relaxed in that, with a U of 3.5 eV on Nb.", "The forces are those of the ferromagnetic state that was calculated, at 0 K. Heat that the spins carry is left out, and so is their scattering of phonons. That scattering would lower the lattice's part, above all where the spins are disordered. In our test at 300 K, MnF₂, MnO and MnTe, and NiO and Fe₂O₃ with a U, came out at 0.7 to 1.4 times their measured conductivities, but Cr₂O₃ at 3.4 times.", "The strongest bonds set the cubic forces' share, which says little of a loosely held atom.", "The carriers' medians are weighted by the heat that each mode carries, and that of the free path needn't be the product of the other two. These medians follow whichever modes still carry the heat, so more scattering can raise them.", "Branches are counted from the lowest at each wavevector.", "The phonons' mesh has 770 wavevectors, and a listed mode's share of the heat is that of all its equivalent wavevectors together. The modes nearest Γ also stand for the longer waves that the mesh misses, so their shares, and those of the lowest frequencies, depend on the mesh. The four-phonon rates are sampled at random, so the lifetime and share of a mode that is scattered mostly that way can be far off.", "Tunnelling between branches is in the conductivity, and is left out of the shares of the heat and of the medians.", "An element's sites are numbered in the order in which the structure lists them.", "The heat capacity and the diffusivity too are the vibrations' alone.", "Wavevectors q are in the reciprocal axes of the conventional cell.", "The remaining notes are on the crystal's structure and ground state.", "r²SCAN can choose the wrong magnetic order, or give one to a crystal that really has none."], "caution": "Some of these results are doubtful; see the notes after them.", "structure": {"cell": {"a": 6.924, "b": 8.741, "c": 4.84, "beta": 100.25}, "sites": [["Ca", "2a", 0, 0, 0], ["Ge", "4c", 0.2214, 0.2833, 0.4213], ["Nb", "2a", 0, 0.6082, 0], ["O", "2b", 0, 0.2068, 0.5], ["O", "4c", 0.1113, 0.7926, 0.2665], ["O", "4c", 0.1919, 0.4535, 0.2333], ["O", "4c", 0.2234, 0.6332, 0.7972]], "relaxed_in": "r²SCAN", "starting_structure": "a calculated one from the Alexandria database"}, "values": {"conductivity_W_per_m_K": 1.9, "conductivity_by_axis_W_per_m_K": {"a": 2.0, "b": 1.5, "c": 2.1}, "principal_conductivities_W_per_m_K": [1.5, 1.9, 2.2], "isotopically_pure_conductivity_W_per_m_K": 1.9, "conductivity_in_100_nm_grains_W_per_m_K": 1.7, "conductivity_by_axis_within_one_100_nm_grain_W_per_m_K": {"a": 1.9, "b": 1.4, "c": 1.9}, "frequency_below_which_heat_is_carried_in_100_nm_grains_cm-1": {"50%": 110, "90%": 352}, "percent_of_heat_by_the_lowest_three_branches_in_100_nm_grains": 49, "lattice_thermal_diffusivity_mm2_per_s": 0.8, "isochoric_heat_capacity_MJ_per_m3_K": 2.35, "heat_carriers": {"median_free_path_nm": 2.4, "median_speed_km_per_s": 2.6, "median_lifetime_ps": 1.0, "percent_of_heat_capacity_that_carries_half_the_heat": 3.0}, "frequency_below_which_heat_is_carried_cm-1": {"50%": 92, "90%": 334}, "percent_of_heat_by_frequency_cm-1": {"0 to 50": 30, "50 to 100": 22, "100 to 150": 10, "150 to 200": 9, "200 to 250": 7, "250 to 300": 8, "300 to 350": 4, "350 to 400": 3, "400 to 450": 1, "450 to 500": 1, "over 500": 4}, "percent_of_heat_by_branch": {"1": 20, "2": 18, "3": 18, "4": 4, "5": 1, "6": 2, "7 to 33": 37}, "modes_that_carry_the_most_heat": [{"branch": 3, "at": "q = (0, 1/5, 0)", "equivalent_wavevectors": 2, "frequency_cm-1": 45, "speed_km_per_s": 5.6, "lifetime_ps": 16, "percent_of_heat": 6.0}, {"branch": 3, "at": "q = (0, 0, 1/11)", "equivalent_wavevectors": 2, "frequency_cm-1": 41, "speed_km_per_s": 6.3, "lifetime_ps": 8.0, "percent_of_heat": 2.9}, {"branch": 1, "at": "q = (1/7, 0, 0)", "equivalent_wavevectors": 2, "frequency_cm-1": 26, "speed_km_per_s": 4.0, "lifetime_ps": 16, "percent_of_heat": 2.7}, {"branch": 2, "at": "q = (0, 1/5, 1/11)", "equivalent_wavevectors": 4, "frequency_cm-1": 36, "speed_km_per_s": 4.0, "lifetime_ps": 7.1, "percent_of_heat": 2.1}, {"branch": 1, "at": "q = (1/7, 0, −1/11)", "equivalent_wavevectors": 2, "frequency_cm-1": 19, "speed_km_per_s": 3.2, "lifetime_ps": 20, "percent_of_heat": 2.0}, {"branch": 1, "at": "q = (0, 1/5, 1/11)", "equivalent_wavevectors": 4, "frequency_cm-1": 22, "speed_km_per_s": 2.8, "lifetime_ps": 12, "percent_of_heat": 1.7}, {"branch": 1, "at": "q = (0, 0, 1/11)", "equivalent_wavevectors": 2, "frequency_cm-1": 15, "speed_km_per_s": 4.2, "lifetime_ps": 10, "percent_of_heat": 1.7}, {"branch": 1, "at": "q = (1/7, 1/5, −2/11)", "equivalent_wavevectors": 4, "frequency_cm-1": 41, "speed_km_per_s": 2.9, "lifetime_ps": 11, "percent_of_heat": 1.3}], "heat_capacity_weighted_anharmonic_linewidth_percent_of_frequency": 6.0, "cubic_forces_at_classical_thermal_displacements_percent_of_harmonic": 16, "four_phonon_percent_of_heat_carrying_phonons_scattering": 23, "tunnelling_percent_of_conductivity": 31}, "ground_state": {"method": "r²SCAN", "program": "dft", "energy_above_hull_meV_per_atom": 105, "magnetic_order": "ferromagnetic"}, "notes_on_the_results": {"notes": ["The direction of the lowest principal value lies along b.", "The conductivity would be 27% higher without four-phonon scattering, and unchanged in the relaxation-time approximation.", "Our own correction for the longest sound waves, which phono3py's mesh samples poorly, gives 8% of the conductivity.", "The grains' walls are taken to scatter every phonon. The conductivity in grains includes 0.59 W/(m K) of tunnelling, which was calculated again with the walls' scattering added to the modes' widths. The values by axis within one grain include tunnelling.", "Tunnelling isn't calculated again for the mean values without four-phonon scattering and with one isotope of each element, but is held at 0.59 W/(m K).", "By the fitted force constants, the lowest optical mode at Γ is 74 cm⁻¹, with 67% of its kinetic energy on Ca and 24% on O (14% on O1); and the lowest mode of the waves that double the cell, at q = (1/2, 1/2, 0), is 51 cm⁻¹, with 31% of its kinetic energy on Ca, 30% on Ge, 23% on O and 16% on Nb. A mode can be low because its atoms are heavy, so these shares needn't show which atom is held most loosely.", "At 300 K its phonons are strongly damped. Heat then also shifts their frequencies, which is left out, and can change the value by a third or more.", "A separate calculation of its harmonic spectrum, by frozen waves, found no imaginary mode at its own wavevectors.", "The remaining notes are on the crystal's structure and ground state.", "Without a U, the gap in r²SCAN of a compound with moments on an open d shell can be several times too narrow."]}, "run_times": {"this_property": ["Drawing of randomly displaced supercells: 2 s on 4 vCPUs (AMD EPYC).", "r²SCAN single point, 146 runs (spin-polarised): from 12 s (33 atoms, 16 k-points) to 2.4 min (55 atoms, 36 k-points) on 16 vCPUs, summing to 88 min.", "PBEsol+U single point, 5 runs (11 atoms, spin-polarised): from 13 s (36 k-points, light settings) to 56 s (288 k-points) on 4 vCPUs (Intel Xeon), summing to 2.0 min.", "PBEsol+U search for the lowest filling of the orbitals, 2 runs (11 atoms, 3×3×3 k-mesh, spin-polarised, light settings): 16 to 55 s each on 4 vCPUs (Intel Xeon).", "PBEsol+U relaxation (11 atoms, 75 k-points, spin-polarised, 6 steps): 15 s on 16 vCPUs (Intel Xeon).", "PBEsol+U single point with band energies, 2 runs (11 atoms, 288 k-points, spin-polarised): 14 s (bands at 15 k-points) and 26 s (bands at 132 k-points) on 16 vCPUs (Intel Xeon).", "PBEsol+U DFPT permittivity and Born charges with their ground state (11 atoms, 120 k-points, further k-points of its own for the field's response, spin-polarised): 42 s on 16 vCPUs (Intel Xeon).", "phono3py and FourPhonon, phonon Boltzmann transport with three-phonon scattering and randomly sampled four-phonon processes, after a fit of force constants to given forces (11 atoms, 770 three-phonon q-points): 6.9 min on 16 vCPUs (AMD EPYC).", "Together these used 26 vCPU-hours."]}}